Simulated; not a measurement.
{"formula": "Sb2SeS2", "space_group": "R-3m", "property": "infrared spectrum", "method": {"name": "r²SCAN+rVV10, from the harmonic vibrations at Γ and the Born charges, with the response to a field in r²SCAN", "program": "dft", "known_error": "In our tests of r²SCAN on 200 measured infrared and Raman lines of 41 crystals, half of the frequencies were within 1.6% and nine in ten within 7%, soft ones worst, but no intensity was compared with a measurement."}, "notes": ["By symmetry, the optical modes are 2A1g + 2Eg, seen in Raman spectra alone; and 2A2u + 2Eu, seen in infrared spectra alone.", "Only a few kinds of bond are examined in naming a mode's motion, so it may also stretch others.", "The lines are at their harmonic, transverse frequencies. Stability away from Γ wasn't calculated. Intensities are areas, averaged over directions and for a mole of the formula as it's written. A relative one has the largest as 100, and is null where symmetry forbids the line. Brackets give the direction of the field that is absorbed. Only the main shares of the kinetic energy are given.", "The values leave out spin–orbit coupling.", "The remaining notes are on the crystal's structure and ground state.", "Without spin–orbit coupling, a narrow gap in r²SCAN+rVV10 of a compound of Sb, Te, Hg or Tl can be too wide as well as too narrow.", "With spin–orbit coupling a gap in r²SCAN+rVV10 is usually too narrow, so it needn't be nearer the real one than the gap without."], "structure": {"cell": {"a": 3.938, "c": 28.288}, "sites": [["Sb", "6c", 0, 0, 0.4013], ["Se", "3a", 0, 0, 0], ["S", "6c", 0, 0, 0.2158]], "relaxed_in": "r²SCAN+rVV10", "starting_structure": "a calculated one from the Open Quantum Materials Database"}, "values": {"infrared_active_lines": 4, "strongest_line_cm-1": 59, "its_intensity_km_per_mol": 4505, "total_intensity_km_per_mol": 5751, "highest_polar_longitudinal_frequency_cm-1": 258, "lines": [{"frequency_cm-1": 54, "symmetry": "Eg", "relative_intensity": null, "raman_active": true, "kinetic_energy": "Sb 93%"}, {"frequency_cm-1": 59, "symmetry": "Eu (⊥ c)", "relative_intensity": 100, "raman_active": false, "kinetic_energy": "Se 39%, Sb 37%, S 24%"}, {"frequency_cm-1": 105, "symmetry": "A1g", "relative_intensity": null, "raman_active": true, "kinetic_energy": "Sb 77%, S 23%"}, {"frequency_cm-1": 164, "symmetry": "A2u (∥ c)", "relative_intensity": 2, "raman_active": false, "kinetic_energy": "Se 80%, Sb 17%"}, {"frequency_cm-1": 166, "symmetry": "Eu (⊥ c)", "relative_intensity": 23, "raman_active": false, "kinetic_energy": "S 59%, Se 40%"}, {"frequency_cm-1": 193, "symmetry": "Eg", "relative_intensity": null, "raman_active": true, "kinetic_energy": "S 93%", "motion": "stretches Sb–S"}, {"frequency_cm-1": 250, "symmetry": "A2u (∥ c)", "relative_intensity": 2, "raman_active": false, "kinetic_energy": "S 80%, Sb 20%", "motion": "stretches Sb–S"}, {"frequency_cm-1": 280, "symmetry": "A1g", "relative_intensity": null, "raman_active": true, "kinetic_energy": "S 77%, Sb 23%", "motion": "stretches Sb–S"}]}, "ground_state": {"method": "r²SCAN+rVV10", "program": "dft", "energy_above_hull_meV_per_atom": 76, "magnetic_order": "none"}, "notes_on_the_results": {"notes": ["The Born charges, as means over directions and each element's atoms, are 5.65 for Sb, −3.71 for Se and −3.79 for S. A line's dipole needn't follow from the mean Born charges, since their principal values run from 2.17 to 7.39 for Sb, from −4.31 to −2.52 for Se and from −5.24 to −0.91 for S."]}, "run_times": {"this_property": ["r²SCAN+rVV10 finite-difference Γ-point phonons with their ground state, 2 runs (5 atoms): 26 s (392 k-points) and 63 s (1,350 k-points) on 16 vCPUs (AMD EPYC).", "r²SCAN DFPT permittivity and Born charges with their ground state (5 atoms, 392 k-points, further k-points of its own for the field's response): 21 s on 16 vCPUs (AMD EPYC).", "Together these used 29 vCPU-minutes."]}}